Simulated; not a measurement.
{"fragment": "CH", "formula": "CH", "covered_by": "CN*, 4 in the cell, or 3.9 a nm²", "face": "Ru(0001)", "about": "Part of a network of reactions for the thermal atomic layer deposition of Ru on itself. The slab was cut from the crystal at rev-vdW-DF2's lattice (a = 2.711, c = 4.276 Å), and is 6.4 Å thick, with its lowest 50% of atoms held. In rev-vdW-DF2's tests of this slab with Cl, CO and an adatom, a finer k-mesh than the energies' moved an energy of adsorption by up to 0.01 eV (0.5%), a wider cell (where the site was the same) by 0.01 eV (0.6%), and more held layers by 0.07 eV (3.3%), where the percentages are of those energies' mean size.", "method": "Plane-wave PAW DFT in our DFT code. rev-vdW-DF2 made the structures and vibrations, from starts that learned potentials proposed, and r²SCAN+rVV10, optB88-vdW and RPBE are single points on those structures. optB88-vdW is close kin to rev-vdW-DF2, so their agreement shows little. RPBE has no dispersion, so it binds large fragments too weakly, to the slab and to each other. A star marks what is adsorbed. Energies are electronic, with no zero-point energy unless they say so. PET-MAD ran with D3 dispersion. The slab is Ru64, with its lowest 32 atoms held, in a cell of 1.02 nm² by 22.5 Å, with a dipole correction. Its k-mesh is 2×2 shifted for structures and 3×3 shifted for energies, which are extrapolated from a Gaussian smearing of 0.2 eV. Each energy had a search for lower electronic states. rev-vdW-DF2's also tested for a magnet, and the other methods have spin only where it found one. In a bond or a structure the slab's atoms are marked (s) and the layer's (l), and z is from the slab's highest atom under the layer alone. Atoms count as bonded within 1.22 times the sum of their covalent radii plus 0.1 Å, and hollows of different stacking aren't told apart. Wavenumbers are with the slab held still, so by the reduced mass the stretch of a bond to one of its atoms is too low, by up to about half where that atom is much the lighter. The layer is held still too, so the stretch of a heavy atom's bond to one of its light atoms can be several times too low. The layer's copies are spectators, and whatever the equation names is added to them. Every structure has that same count, which stay whole on the slab but are arranged anew, and its energy is taken against the layer alone, as its own search arranged it, which needn't be the lowest way. What is added can squeeze the spectators into the rest of a small cell, which can cost more than on a wide face at this coverage. Only a metal atom that is added, bare or in a complex, may bond to spectators, and not if one of its ligands is their like. Any other bond to one counts as another species, and so as another step. Whether such a layer would form, or last at a process's temperature, isn't tested here.", "the_layer_alone_in_rev-vdW-DF2": {"copies_by_their_bonds": {"C to 3 Ru; N to 2 Ru": 4}}, "known_errors": ["Against 9 binding energies of H, O and small molecules on Ru, Rh and Ir, derived from measurements, the mean absolute error was 0.33 eV (29% of the mean size) in rev-vdW-DF2, 0.49 (43%) in r²SCAN+rVV10, 0.33 (29%) in optB88-vdW and 0.29 (25%) in RPBE. In rev-vdW-DF2, all of them were too strong. RPBE's error is mostly that of NH₃ and two alkanes, which it binds too weakly or not at all. In rev-vdW-DF2, 7 differences between them of over 0.2 eV (0.61 on average) were 25% off, and 100% had the right sign. So rev-vdW-DF2 missed our pass mark (0.2 eV and 25%, with differences under 50% off and 85% right in sign). Trends between faces are barely tested. No measured case had a halogen, a precursor or a large ligand, or was on Mo or a compound.", "That check is of clean faces. Among spectators only two values were checked, water's binding among O on Ru and CO's barrier to burning among O on Rh (with 0.44 of a layer, against the measured 0.5), and the mean absolute error was 0.18 eV (20% of the mean size) in rev-vdW-DF2, 0.33 (37%) in r²SCAN+rVV10, 0.18 (21%) in optB88-vdW and 0.27 (30%) in RPBE. These are too few for a pass.", "A lower arrangement may exist. A fragment that is no step's reactant has seldom had such a start.", "Of 161 random states and tops on covered faces, a search twice as long from another seed found one lower by over 0.1 eV for 29 (18%), by 1.12 eV at most, and only a higher one for 25. It found one for 1 of the 2 that had none.", "In 14 random cases with no spin in the narrower cells, VASP's r²SCAN+rVV10 gave the saddles' heights over their two ends within 0.008 eV of this program's on average (1.0% of their mean size), and 0.04 eV at worst."], "search": "The learned potential PET-MAD relaxed 56 starts, and then 32 changes to the lowest. Another learned potential relaxed the lowest again. DFT relaxed 5 of the proposed structures.", "reaction": "CH4(g) → CH* + 1.5 H2(g)", "its_energy_eV": {"covered": {"rev-vdW-DF2": 0.7, "r²SCAN+rVV10": 0.74, "optB88-vdW": 0.76, "RPBE": 1.21, "range": "0.51 eV, 60% of their mean size (0.06 eV without RPBE)", "signs": "agree"}, "clean": {"rev-vdW-DF2": 0.43, "r²SCAN+rVV10": 0.44, "optB88-vdW": 0.49, "RPBE": 0.87}}, "rise_from_the_clean_face_eV": {"rev-vdW-DF2": 0.27, "r²SCAN+rVV10": 0.3, "optB88-vdW": 0.28, "RPBE": 0.34, "range": "0.07 eV, 24% of their mean size (0.03 eV without RPBE)", "signs": "agree"}, "in_rev-vdW-DF2": {"bonded": "C to 3 Ru", "bonded_on_the_clean_face": "C to 3 Ru", "bonds_to_the_slab_Å": {"C1–Ru(s)": [1.97, 1.99, 2.03]}, "own_bonds_Å": {"C1–H2": 1.1}, "bader_charge_e": -0.4, "bader_charges_e": {"C1": -0.51, "H2": 0.11}, "work_function_eV": {"the_layer_alone": 6.03, "with_it": 5.9}, "wavenumbers_cm-1": "431 494 593 734 781 2974", "to_the_nearest_spectators_Å": ["C1–C(l) 2.92", "C1–C(l) 2.93", "C1–N(l) 3.80"], "structure_Å": "C1 0.00 0.00 1.19; H2 -0.03 0.03 2.30; Ru(s) -1.37 -0.76 0.00; Ru(s) 1.45 -0.76 0.07; Ru(s) 0.02 1.70 0.07; C(l) 2.89 0.36 1.45; C(l) -1.67 2.39 1.45; N(l) -3.26 -1.83 1.87"}, "run_times": ["a search for a fragment's layers with the learned potential PET-MAD (92 atoms): 2,597 s on 16 vCPUs (AMD EPYC).", "anneals by molecular dynamics, and relaxations with a learned potential, and not DFT (72 atoms): 76 s on one shared H100.", "relaxations with a learned potential, and not DFT, 2 runs (72 to 74 atoms): 1 to 2 s each on one shared H100.", "rev-vdW-DF2 relaxation of a slab in our DFT code, 9 runs (72 to 74 atoms): 41 to 175 s each on 16 vCPUs (AMD EPYC, Intel Xeon).", "rev-vdW-DF2 single point on a slab in our DFT code, with a search for lower electronic states, 3 runs (72 to 74 atoms): 35 to 316 s each on 16 vCPUs (AMD EPYC, Intel Xeon).", "a search for a fragment's poses with the learned potential PET-MAD (66 atoms): 58 s on 16 vCPUs (AMD EPYC).", "a search for a fragment's poses among spectators with the learned potential PET-MAD (74 atoms): 169 s on 16 vCPUs (AMD EPYC).", "r²SCAN+rVV10 single point on a slab in our DFT code, with a search for lower electronic states, 2 runs (72 to 74 atoms): 113 to 315 s each on 16 vCPUs (AMD EPYC, Intel Xeon).", "optB88-vdW single point on a slab in our DFT code, with a search for lower electronic states, 2 runs (72 to 74 atoms): 56 to 60 s each on 16 vCPUs (AMD EPYC).", "RPBE single point on a slab in our DFT code, with a search for lower electronic states, 2 runs (72 to 74 atoms): 32 to 171 s each on 16 vCPUs (AMD EPYC, Intel Xeon).", "rev-vdW-DF2 force constants of an adsorbate by finite differences in our DFT code (74 atoms): 129 s on 16 vCPUs (AMD EPYC)."]}